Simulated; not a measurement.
{"formula": "RbTa3O6(SeO3)2", "space_group": "P-3m1", "property": "spin–orbit splittings at the band edges", "method": {"name": "r²SCAN with spin–orbit coupling", "program": "dft", "known_error": "In our tests on 11 semiconductors with no atom heavier than tellurium, r²SCAN's split-off energies were typically 5% under the measured ones (in Carrier and Wei, arXiv:cond-mat/0403409), while its gaps are usually too narrow, and its spin splittings have had only one test against measurement (Sakano et al., arXiv:1205.3005)."}, "notes": ["The bands, and so the gap, were made self-consistent with spin–orbit coupling, with no atom moved.", "The crystal has an inversion, which with time reversal keeps every level twofold, so no band's spins are split.", "The remaining notes are on the crystal's structure and ground state.", "In a wide-gap oxide of Ti, V, Nb, Ta, Mo or W, the gap in r²SCAN is typically 0 to 15% below the measured edge of absorption, by our tests."], "structure": {"cell": {"a": 5.541, "c": 10.299}, "sites": [["Rb", "1a", 0, 0, 0], ["Ta", "1b", 0, 0, 0.5], ["Ta", "2d", "1/3", "2/3", 0.2941], ["Se", "2d", "1/3", "2/3", 0.7594], ["O", "6i", 0.1657, 0.8343, 0.3877], ["O", "6i", 0.4926, 0.5074, 0.8352]], "relaxed_in": "r²SCAN", "starting_structure": "a guess, made by putting other elements into another crystal's structure, and relaxing or resizing it with learned potentials"}, "values": {"r²SCAN_gap_without_the_coupling_eV": 3.17, "r²SCAN_gap_with_the_coupling_eV": 3.08, "valence_top_at": "Γ", "conduction_bottom_at": "Γ", "valence_spin_splitting_meV": 0, "valence_spin_splitting_coefficient_α_eV_Å": 0, "conduction_split_off_energy_eV": 0.42, "conduction_spin_splitting_meV": 0, "conduction_spin_splitting_coefficient_α_eV_Å": 0}, "ground_state": {"method": "r²SCAN", "program": "dft", "energy_above_hull_meV_per_atom": 0, "magnetic_order": "none"}, "notes_on_the_results": {"notes": ["Without the coupling, the conduction edge at Γ has three levels within 207 meV. With it, the second pair of levels there lies 157 meV higher than the first, and the third 529 meV higher. That fits one threefold level which the crystal field has split, with a split-off energy of 422 meV, though the levels' orbitals weren't examined.", "Without the coupling, the valence edge isn't a threefold level that lies clear of the other bands, so it gets no split-off energy."]}, "run_times": {"this_property": ["r²SCAN+SOC single point with band energies (18 atoms, 48 k-points, with a search for the band edges over many further k-points): 10 s on 16 vCPUs (AMD EPYC)."]}}